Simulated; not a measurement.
{"formula": "Fe2AlB2", "space_group": "Cmmm", "property": "orbital make-up of the electronic states", "method": {"name": "r²SCAN, with Löwdin's projections of the states", "program": "our DFT code", "known_error": "In our tests on 61 crystals, our DFT code and VASP agreed within 0.05 eV on a centre and 1 point on a share nine times in ten, but another choice of orbitals often changes a share by 10 to 60% of itself, and typically moves a centre by 0.1 eV, or by 0.3 for an early metal's d and 0.7 for a metal's p."}, "notes": ["Our DFT code projects the states on free atoms' orbitals, made orthogonal by Löwdin's method, and our own script averages over energy, so counts and shares are approximate.", "A shell's centre is the mean energy of the middle 80% of its filled states, over all its element's atoms, and its marks are the means around their 10% and 90% points. Its count includes its share of the bonds, so a formally empty shell has one too.", "Energies are from the Fermi level, and states are counted down to −12 eV, or −17 for Al 3p and B 2p. A shell may have gaps between its marks, so its centre is a mean and needn't be a level. Weight in a distant band can pull a mark far out, and the centre too.", "Densities of states are of both spins, and are converged to about 5%, except beside narrow peaks and in dips. Those at the Fermi level are averaged over about 0.1 eV, so beside a steep edge they take in its tail.", "The rest of the states lies in shells that aren't named, such as most elements' outer s, or in no orbital, as between the atoms. Most metals' empty p shells aren't projected on, so their neighbours' counts and shares take in part of that weight.", "The remaining notes are on the crystal's structure and ground state.", "r²SCAN can give a metal moments that are too large, or that the real one lacks, and can choose the wrong order."], "values": {"filled_shells": {"Fe 3d": {"electrons_per_atom": 6.9, "centre_eV": -2.64, "lower_mark_eV": -5.6, "upper_mark_eV": -0.8}, "Al 3p": {"electrons_per_atom": 2.2, "centre_eV": -4.82, "lower_mark_eV": -9.7, "upper_mark_eV": -1.7}, "B 2p": {"electrons_per_atom": 2.7, "centre_eV": -5.97, "lower_mark_eV": -10.5, "upper_mark_eV": -2.2}}, "states_at_the_fermi_level_per_eV_per_atom": 0.13, "mean_states_per_eV_per_atom_in_ranges_from_the_fermi_level": {"−1.5 to 0 eV": 0.59, "−0.3 to 0 eV": 0.14, "0 to 0.3 eV": 0.14, "0 to 1.5 eV": 0.31}, "shares_at_the_fermi_level_percent": {"Fe 3d": 59, "B 2p": 25, "Al 3p": 10, "the rest": 6}, "states_at_the_fermi_level_per_eV_per_atom_of_its_element": {"Fe 3d": 0.19, "Al 3p": 0.068, "B 2p": 0.081}}, "structure": {"cell": {"a": 2.89, "b": 10.94, "c": 2.864}, "sites": [["Fe", "4i", 0, 0.1472, 0], ["Al", "2c", 0.5, 0, 0.5], ["B", "4j", 0, 0.2943, 0.5]], "relaxed_in": "r²SCAN", "starting_structure": "a measured one from the Crystallography Open Database"}, "ground_state": {"method": "r²SCAN", "program": "our DFT code", "energy_above_hull_meV_per_atom": 0, "magnetic_order": "ferromagnetic"}, "notes_on_the_results": {"notes": ["Within 1.5 eV of the Fermi level the density of states, per eV and atom and averaged over about 0.1 eV, is highest (1.18) at −0.80 eV. It stays above half of that from −1.13 to −0.58 eV. Within 1.5 eV of the Fermi level it is lowest (0.13) at −0.05 eV."]}, "run_times": {"this_property": ["Our DFT code, r²SCAN single point with density of states (5 atoms, 2,028 k-points, 23×23×23 k-mesh for the density of states, spin-polarised): 24 s on 16 vCPUs (AMD EPYC)."]}}